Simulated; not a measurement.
{"material": "amorphous SiO₂/largely crystalline HfO₂ with an oxide layer of 50% Mo and 50% P", "family": "dipole layers between amorphous silica and largely crystalline hafnia", "design": {"dopant": "Mo", "codopant": "P", "share": 50}, "added_cations_1e14_per_cm2": {"Mo": 3.63, "P": 3.63}, "method": "Learned potentials made this structure. NEP89 quenched the two films, and PET-MAD relaxed them, and then, with every mass set to 25 u, melted the middle of the stack at 5000 K, held it at 3200 K for 4.5 ps, cooled it to 1400 K in 9 ps and then to 100 K, and relaxed it. r²SCAN at 500 eV (PAW, Γ point, dipole correction) then relaxed it for up to 12 steps, towards 0.12 eV/Å. Atoms tagged 0 stayed where the potentials put them, and those tagged 2 moved as one body. The undoped stacks' and crystalline oxides' values were calculated beforehand in the DFT code, with the same PAW files. A threshold shift is the vacuum step of a blank, which is the same stack with a layer of HfO₂, less this stack's. In trials with P alone, no chain of bonds joined the silica to the hafnia in 3 of 16 cells. The shift of such a cell is that of two separate faces with the oxide between them, and not of a bonded gate stack.", "check_against_measurements": "This method missed its check: for six elements, differences between mean shifts were 0.32 V off, where 0.25 was allowed and predicting no change gives 0.44. That supports a large change's direction, and not its size. The other quantities are unchecked. No measured shift was compared for Mo. No measured shift was compared for P.", "limits": "There is no silicon channel, gate metal or fixed charge, and the layer was put at the interface by hand. The potentials have no explicit long-range electrostatics. PET-MAD's energies favour large dipoles more than r²SCAN's do, so it probably exaggerates differences between layers. The slab's free faces can set its gap. The melt's height is fixed by an assumed volume for each oxide, which the added thickness mostly repeats.", "note": "This is one small glass. Its step scatters from glass to glass by 0.6 to 1.2 V, depending on the layer, so only the mean of many is a prediction. A state's shares are as the DFT code divides it among the atoms, and another division would give other shares.", "zero_of_the_shifts": "The blank only adds HfO₂ to HfO₂, which should shift nothing, yet its vacuum step lies 0.26 ± 0.05 V from that of the stack with no layer, for an unknown cause. So the zero of these shifts is unsure by about that much, and those from the blank were mostly more negative than the measured ones.", "threshold_shift_of_all_cells_V": {"mean": -0.335, "standard_error": 0.084, "cells": 124, "mean_from_the_stack_with_no_layer": -0.061}, "r2SCAN": {"vacuum_step_hafnia_less_silica_eV": -0.049, "slab_gap_eV": 1.543, "highest_filled_state_shares": {"Si": 0.0, "O": 0.94, "Hf": 0.06, "Mo": 0.0, "P": 0.0}, "lowest_empty_state_shares": {"Si": 0.01, "O": 0.36, "Hf": 0.03, "Mo": 0.6, "P": 0.0}, "threshold_shift_V": -1.369, "largest_force_left_eV_per_angstrom": 0.114, "dopants": {"Mo": {"effective_coordination_number": 4.2, "oxygen_bond_angstrom": 1.8, "share_of_its_oxygens_on_Si": 0.33, "share_of_its_oxygens_on_Hf": 0.5}, "P": {"effective_coordination_number": 3.97, "oxygen_bond_angstrom": 1.542, "share_of_its_oxygens_on_Si": 0.06, "share_of_its_oxygens_on_Hf": 0.81}}, "Si_O_Si_bridges": 43, "oxygens_on_one_Si": 10, "O_O_bonds": 0}, "structure_from_the_learned_potentials": {"cell_angstrom": [10.5, 10.5, 30.0], "elements": "Si O O Si Si Si Si O O Si Si O Si O O O O O O Si O O Si O O O O Si O Si O Si O O O O O O Si O O O Si O Si O Si Si O Si O Si Si O O Si O O O O O O O Si O Si O O O O O O O O O Hf Hf Hf O O O Hf O Hf O Hf O Hf Hf Hf O O O Hf O O Hf Hf O O Hf Hf O O O Hf O O Hf O O Hf O O O O O Hf Hf O O Hf O O Hf O O Hf Hf O O O O O O O O O O O Hf O O O Mo P O O P O O O O O P O O O P O O O O O O Mo O O Mo O Mo O O O", "tags": "000110000011010101110110011001011111011101001111100011011110010010101010121212222212222122112112112121211122111211212122112212222111211211211122111111111111111111111111111111", "positions_angstrom": [[0.76, 0.581, 5.699], [4.452, 4.374, 7.865], [8.65, 3.185, 6.588], [4.888, 7.284, 11.851], [8.942, 5.688, 9.622], [4.683, 7.5, 6.398], [5.706, 1.906, 5.791], [0.191, 9.733, 6.406], [2.17, 0.05, 5.046], [8.631, 1.666, 5.999], [6.231, 0.344, 10.979], [4.422, 7.731, 10.353], [9.533, 9.768, 7.548], [8.754, 3.003, 12.585], [4.379, 6.017, 5.786], [2.218, 4.406, 12.986], [1.183, 1.844, 6.624], [2.687, 1.879, 12.422], [2.685, 9.549, 11.94], [7.305, 5.392, 12.132], [5.341, 3.475, 5.527], [5.929, 0.0, 9.39], [6.381, 9.203, 13.451], [3.704, 10.429, 7.302], [3.813, 7.754, 7.754], [5.045, 8.461, 12.937], [10.166, 6.736, 9.734], [9.352, 4.511, 7.192], [2.787, 3.875, 5.888], [2.284, 6.014, 12.902], [4.206, 8.718, 5.408], [10.072, 2.152, 12.371], [9.939, 10.014, 9.082], [6.849, 2.226, 14.062], [5.346, 10.486, 19.539], [6.38, 4.065, 12.238], [7.197, 1.58, 5.249], [1.382, 0.596, 10.304], [3.228, 4.274, 9.027], [8.468, 5.174, 11.046], [8.646, 0.603, 7.241], [3.214, 3.704, 10.578], [1.56, 3.396, 6.836], [2.054, 3.38, 8.381], [3.297, 7.371, 9.232], [3.8, 6.304, 12.495], [0.736, 7.553, 10.612], [7.171, 2.691, 12.534], [1.908, 8.111, 9.613], [7.62, 7.162, 7.547], [9.89, 1.242, 5.006], [4.726, 0.668, 8.332], [2.208, 3.327, 11.806], [6.953, 1.764, 11.222], [8.622, 8.436, 7.544], [10.487, 10.306, 10.552], [7.607, 6.547, 9.071], [6.103, 9.226, 17.186], [1.768, 3.323, 19.433], [9.582, 4.357, 8.788], [0.354, 4.46, 6.557], [0.07, 8.867, 11.284], [4.675, 0.869, 5.072], [4.265, 4.461, 6.241], [9.701, 0.789, 11.576], [3.661, 10.243, 5.676], [2.879, 5.82, 9.272], [8.454, 5.859, 6.963], [1.282, 6.591, 11.785], [5.608, 1.663, 7.408], [6.337, 6.601, 11.717], [6.298, 7.531, 6.66], [7.716, 4.762, 16.415], [6.499, 1.616, 24.992], [4.853, 8.642, 21.336], [5.061, 1.615, 23.466], [8.591, 0.051, 20.856], [10.317, 5.11, 23.462], [6.174, 10.364, 23.179], [8.944, 5.109, 24.93], [3.648, 6.87, 22.987], [10.311, 1.615, 23.463], [10.27, 1.185, 21.16], [5.059, 8.616, 23.472], [3.646, 10.368, 22.984], [7.647, 10.364, 24.564], [8.906, 3.355, 22.979], [0.588, 5.003, 19.513], [7.649, 6.863, 24.564], [7.65, 3.36, 24.562], [4.807, 0.488, 11.716], [6.779, 6.574, 19.505], [3.688, 8.62, 24.944], [8.397, 6.407, 20.953], [4.726, 5.134, 21.398], [8.899, 6.865, 22.98], [2.163, 9.974, 17.336], [3.844, 0.088, 20.807], [1.247, 8.615, 24.991], [4.305, 7.569, 19.092], [2.397, 6.865, 24.569], [6.406, 3.154, 20.706], [6.182, 3.363, 23.171], [0.605, 9.626, 19.125], [5.81, 6.372, 15.285], [1.004, 1.461, 19.626], [0.933, 3.363, 23.171], [6.505, 5.111, 24.992], [6.792, 2.825, 15.909], [1.288, 10.142, 15.266], [2.32, 5.423, 20.524], [2.398, 3.363, 24.565], [0.577, 7.15, 19.418], [4.797, 3.361, 19.535], [0.926, 6.865, 23.178], [3.921, 10.158, 16.392], [0.924, 10.366, 23.178], [3.716, 6.864, 20.828], [2.394, 10.366, 24.568], [8.94, 8.615, 24.934], [1.031, 5.279, 17.348], [5.938, 8.684, 19.296], [3.69, 1.615, 24.94], [3.655, 3.361, 22.983], [3.348, 3.496, 20.804], [6.174, 6.866, 23.181], [1.253, 5.112, 24.991], [10.311, 8.616, 23.464], [5.066, 5.112, 23.467], [7.404, 4.827, 21.238], [10.119, 5.293, 21.257], [7.703, 8.71, 20.428], [8.896, 10.366, 22.977], [2.768, 0.34, 18.977], [0.807, 1.076, 17.253], [6.5, 8.614, 24.994], [7.42, 3.09, 18.72], [4.872, 1.784, 21.439], [1.247, 1.618, 24.993], [7.431, 1.528, 21.113], [7.856, 6.678, 15.09], [1.822, 6.561, 14.349], [3.693, 5.114, 24.936], [8.94, 1.61, 24.937], [7.472, 5.791, 17.999], [4.911, 5.476, 16.189], [0.633, 3.039, 11.528], [9.959, 2.997, 18.89], [5.46, 10.248, 16.273], [2.214, 8.545, 20.772], [9.002, 5.546, 18.973], [6.994, 9.86, 12.066], [5.905, 1.184, 16.611], [5.827, 10.08, 14.756], [8.704, 2.292, 18.342], [8.069, 5.572, 13.535], [9.137, 10.348, 15.552], [5.555, 5.561, 17.622], [0.799, 8.468, 20.143], [8.698, 2.251, 16.77], [1.716, 8.007, 16.969], [7.841, 7.268, 17.164], [2.396, 1.586, 21.082], [3.463, 5.844, 16.223], [0.052, 1.801, 13.949], [3.024, 0.525, 11.212], [8.76, 0.851, 18.86], [3.71, 1.15, 9.492], [0.012, 0.801, 15.53], [10.049, 6.743, 15.676], [1.248, 6.524, 16.125], [10.218, 8.65, 21.248], [5.168, 3.992, 15.767], [7.544, 8.309, 14.098]]}, "structure_after_r2SCAN": {"cell_angstrom": [10.5, 10.5, 30.0], "elements": "Si O O Si Si Si Si O O Si Si O Si O O O O O O Si O O Si O O O O Si O Si O Si O O O O O O Si O O O Si O Si O Si Si O Si O Si Si O O Si O O O O O O O Si O Si O O O O O O O O O Hf Hf Hf O O O Hf O Hf O Hf O Hf Hf Hf O O O Hf O O Hf Hf O O Hf Hf O O O Hf O O Hf O O Hf O O O O O Hf Hf O O Hf O O Hf O O Hf Hf O O O O O O O O O O O Hf O O O Mo P O O P O O O O O P O O O P O O O O O O Mo O O Mo O Mo O O O", "tags": "000110000011010101110110011001011111011101001111100011011110010010101010121212222212222122112112112121211122111211212122112212222111211211211122111111111111111111111111111111", "positions_angstrom": [[0.76, 0.581, 5.699], [4.452, 4.374, 7.865], [8.65, 3.185, 6.588], [4.969, 7.302, 11.788], [9.022, 5.757, 9.559], [4.683, 7.5, 6.398], [5.706, 1.906, 5.791], [0.191, 9.733, 6.406], [2.17, 0.05, 5.046], [8.631, 1.666, 5.999], [6.269, 0.258, 10.773], [4.483, 7.754, 10.298], [9.533, 9.768, 7.548], [8.813, 3.05, 12.017], [4.379, 6.017, 5.786], [2.286, 4.4, 12.925], [1.183, 1.844, 6.624], [2.821, 1.886, 12.395], [2.692, 9.545, 12.098], [7.407, 5.461, 12.011], [5.341, 3.475, 5.527], [5.924, -0.141, 9.225], [6.53, 9.253, 13.219], [3.704, 10.429, 7.302], [3.813, 7.754, 7.754], [5.157, 8.484, 12.849], [10.259, 6.797, 9.459], [9.352, 4.511, 7.192], [2.787, 3.875, 5.888], [2.337, 6.001, 12.723], [4.206, 8.718, 5.408], [10.142, 2.206, 12.139], [9.983, 10.0, 9.06], [6.997, 2.394, 13.691], [5.503, 10.688, 19.116], [6.503, 4.135, 11.762], [7.197, 1.58, 5.249], [1.522, 0.441, 10.255], [3.246, 4.275, 9.011], [8.729, 5.489, 11.092], [8.646, 0.603, 7.241], [3.341, 3.717, 10.543], [1.56, 3.396, 6.836], [2.054, 3.38, 8.381], [3.336, 7.364, 9.223], [3.861, 6.307, 12.37], [0.778, 7.513, 10.48], [7.237, 2.749, 12.129], [1.98, 8.155, 9.586], [7.62, 7.162, 7.547], [9.89, 1.242, 5.006], [4.726, 0.668, 8.332], [2.33, 3.316, 11.747], [6.878, 1.737, 10.923], [8.622, 8.436, 7.544], [10.587, 10.228, 10.517], [7.622, 6.548, 9.065], [6.198, 9.479, 16.774], [1.877, 3.533, 19.025], [9.582, 4.357, 8.788], [0.354, 4.46, 6.557], [0.106, 8.777, 11.234], [4.675, 0.869, 5.072], [4.265, 4.461, 6.241], [9.832, 0.749, 11.509], [3.661, 10.243, 5.676], [2.886, 5.823, 9.245], [8.454, 5.859, 6.963], [1.329, 6.442, 11.545], [5.608, 1.663, 7.408], [6.43, 6.668, 11.637], [6.298, 7.531, 6.66], [7.798, 4.943, 16.127], [6.61, 1.822, 24.545], [4.97, 8.843, 20.88], [5.172, 1.82, 23.019], [8.707, 0.236, 20.425], [10.428, 5.316, 23.015], [6.284, 10.569, 22.732], [9.055, 5.314, 24.483], [3.758, 7.076, 22.54], [10.422, 1.82, 23.016], [10.377, 1.372, 20.714], [5.17, 8.822, 23.025], [3.756, 10.574, 22.537], [7.757, 10.569, 24.117], [9.016, 3.56, 22.532], [0.679, 5.198, 19.128], [7.76, 7.068, 24.118], [7.761, 3.565, 24.115], [4.884, 0.285, 11.612], [6.75, 6.73, 19.225], [3.799, 8.826, 24.497], [8.493, 6.619, 20.559], [4.841, 5.327, 20.947], [9.01, 7.07, 22.533], [2.274, 10.2, 16.916], [3.985, 0.292, 20.365], [1.358, 8.821, 24.544], [4.404, 7.809, 18.618], [2.507, 7.07, 24.122], [6.524, 3.338, 20.299], [6.293, 3.568, 22.724], [0.738, 9.809, 18.66], [5.875, 6.621, 15.005], [1.14, 1.671, 19.221], [1.044, 3.568, 22.724], [6.616, 5.316, 24.545], [6.912, 3.08, 15.513], [1.241, 10.326, 14.962], [2.437, 5.646, 20.065], [2.509, 3.568, 24.118], [0.634, 7.336, 18.969], [4.923, 3.549, 19.101], [1.036, 7.07, 22.731], [4.028, 10.426, 15.929], [1.034, 10.571, 22.731], [3.847, 7.065, 20.365], [2.505, 10.571, 24.121], [9.051, 8.82, 24.488], [1.155, 5.419, 16.984], [6.06, 8.888, 18.836], [3.8, 1.821, 24.494], [3.766, 3.567, 22.536], [3.47, 3.713, 20.36], [6.285, 7.071, 22.734], [1.364, 5.318, 24.544], [10.421, 8.821, 23.017], [5.176, 5.318, 23.02], [7.538, 5.01, 20.807], [10.229, 5.512, 20.846], [7.836, 8.879, 19.956], [9.007, 10.571, 22.53], [2.914, 0.539, 18.542], [0.902, 1.304, 16.928], [6.611, 8.819, 24.547], [7.523, 3.284, 18.281], [4.993, 1.985, 20.994], [1.358, 1.824, 24.546], [7.555, 1.715, 20.684], [7.977, 6.793, 14.904], [1.799, 6.721, 14.05], [3.804, 5.319, 24.489], [9.05, 1.815, 24.49], [7.443, 5.931, 17.754], [4.978, 5.657, 15.817], [0.793, 3.01, 11.338], [10.047, 3.201, 18.518], [5.569, 10.511, 15.873], [2.315, 8.701, 20.312], [9.069, 5.757, 18.578], [7.13, 9.814, 11.784], [6.012, 1.445, 16.214], [6.023, 10.307, 14.385], [8.817, 2.491, 17.942], [8.003, 5.444, 13.499], [9.112, 10.501, 15.34], [5.564, 5.656, 17.271], [0.905, 8.652, 19.684], [8.869, 2.461, 16.362], [1.907, 8.198, 16.617], [7.765, 7.434, 16.908], [2.523, 1.78, 20.651], [3.517, 5.969, 15.811], [-0.006, 2.042, 13.75], [3.09, 0.453, 11.27], [8.848, 1.04, 18.42], [3.784, 1.176, 9.525], [-0.037, 0.986, 15.298], [10.113, 6.974, 15.466], [1.335, 6.721, 15.839], [10.335, 8.868, 20.79], [5.278, 4.207, 15.298], [7.72, 8.387, 13.839]]}, "run_times": ["melt and quench of 2 cells with the learned potential PET-MAD, 64 runs (174 atoms): 2,265 to 5,448 s each on 4 vCPUs (AMD EPYC, Intel Xeon).", "r²SCAN relaxation, 127 runs (174 atoms): 117 to 1,138 s each on 16 vCPUs (AMD EPYC, Intel Xeon).", "HSE06 single point, 4 runs (174 atoms): 547 to 857 s each on 16 vCPUs (AMD EPYC)."]}